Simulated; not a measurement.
{"formula": "Ti2Ir5GaB2", "space_group": "P4/mbm", "property": "Mössbauer parameters", "of": {"nucleus": "193Ir"}, "method": {"name": "r²SCAN", "program": "dft", "known_error": "These runs use the DFT code's usual PAW data, as the ground state did."}, "notes": ["The hyperfine field rests on the calculated magnetic order, leaves out its orbital and dipolar parts, which can be as large, and isn't given as a value. It has hardly been tested at this nucleus, and may be several times off.", "Spin–orbit coupling is left out, which can move the gradients at and beside Ir. In our tests it moved some heavy elements' by next to nothing, and Bi's in Bi₂Se₃ by over half.", "The gradients are those of the magnetic state, whose order, uneven filling of the orbitals or slight distortion can give a site a gradient or an asymmetry that the structure's symmetry forbids.", "A range runs over a site's atoms, which the magnetic state makes differ.", "The line was fitted to shifts from −2.26 to +0.26 mm/s, so one outside that range may be further off."], "caution": "The crystal's structure or ground state is in some doubt; see the notes after the results.", "values": {"sites": {"Ir1": {"isomer_shift_mm_per_s": 0.33, "quadrupole_splitting_mm_per_s": 1.68, "Vzz_1e21_V_per_m2": 10.2, "asymmetry": 0.68, "Vzz_axis": "along c", "contact_hyperfine_field_T": null}, "Ir2": {"isomer_shift_mm_per_s": -0.23, "quadrupole_splitting_mm_per_s": 1.45, "Vzz_1e21_V_per_m2": 9.18, "asymmetry": {"from": 0.39, "to": 0.41}, "Vzz_axis": "along c", "contact_hyperfine_field_T": null}}, "mean_isomer_shift_mm_per_s": -0.12}, "structure": {"cell": {"a": 9.142, "c": 3.079}, "sites": [["Ti", "4g", 0.1754, 0.6754, 0], ["Ir", "2c", 0, 0.5, 0.5], ["Ir", "8j", 0.0719, 0.2148, 0.5], ["Ga", "2a", 0, 0, 0], ["B", "4g", 0.3752, 0.8752, 0]], "relaxed_in": "r²SCAN", "starting_structure": "a calculated one from the Alexandria database"}, "ground_state": {"method": "r²SCAN", "program": "dft", "energy_above_hull_meV_per_atom": 48, "magnetic_order": "antiferromagnetic"}, "notes_on_the_results": {"notes": ["The parameters are for atoms at rest. Velocities are for the γ ray of 73 keV. The splitting has the sign of eQVzz, for the ground level's tabulated quadrupole moment Q of +751 mb (Stone, IAEA, INDC(NDS)-0833, 2021). A site's number counts its element's sites in the structure's order.", "At Ir1 the calculation gives a contact hyperfine field of zero.", "At Ir2 the calculation gives a contact hyperfine field of size 0.3 to 2.6 T.", "By Löwdin's projections in the DFT code, Ir1's d orbitals hold 7.87 electrons, and dxy + dx²−y² − (dxz + dyz)/2 − dz² is −0.06, with z along the axis of Vzz; Ir2's d orbitals hold 7.96 electrons, and dxy + dx²−y² − (dxz + dyz)/2 − dz² is −0.03, with z along the axis of Vzz. These counts move charge from anions to cations, so they compare only between sites with like neighbours, and to about 0.03 electron. A positive imbalance makes Vzz more positive, but uneven p orbitals, which aren't counted, often outweigh it.", "The isomer shift is against Ir metal, from the density at the nucleus by a straight line that is fitted to the measured shifts of 7 sites. So few sites make the known error itself unsure, and five of them are complex ions, which we calculated in salts of our own choice.", "The remaining notes are on the crystal's structure and ground state.", "DFT often gives a metal weak moments that the real one lacks, so this one's may not be real."]}, "run_times": {"this_property": ["r²SCAN single point with electric field gradients (20 atoms, 700 k-points, spin-polarised): 3.7 min on 16 vCPUs (Intel Xeon).", "r²SCAN single point with electric field gradients on a coarser k-mesh as a check (20 atoms, 352 k-points, spin-polarised): 3.1 min on 16 vCPUs (Intel Xeon).", "r²SCAN single point (20 atoms, 352 k-points, spin-polarised): 4.6 min on 16 vCPUs (Intel Xeon).", "Together these used 3.0 vCPU-hours."]}}